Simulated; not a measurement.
{"formula": "Rb2GeOSeS", "space_group": "C2/m", "property": "spin–orbit splittings at the band edges", "method": {"name": "r²SCAN with spin–orbit coupling", "program": "dft", "known_error": "In our tests on 11 semiconductors with no atom heavier than tellurium, r²SCAN's split-off energies were typically 5% under the measured ones (in Carrier and Wei, arXiv:cond-mat/0403409), while its gaps are usually too narrow, and its spin splittings have had only one test against measurement (Sakano et al., arXiv:1205.3005)."}, "notes": ["The bands, and so the gap, were made self-consistent with spin–orbit coupling, with no atom moved.", "The crystal has an inversion, which with time reversal keeps every level twofold, so no band's spins are split.", "Coordinates of k are in the reciprocal axes of the conventional cell.", "The remaining notes are on the crystal's structure and ground state.", "The gap in r²SCAN+rVV10 is typically 20 to 30% too narrow, by our tests."], "values": {"r²SCAN_gap_without_the_coupling_eV": 3.01, "r²SCAN_gap_with_the_coupling_eV": 2.96, "valence_top_at": "zone-boundary point k = (1, 0, −0.5)", "conduction_bottom_at": "Γ", "valence_spin_splitting_meV": 0, "valence_spin_splitting_coefficient_α_eV_Å": 0, "conduction_spin_splitting_meV": 0, "conduction_spin_splitting_coefficient_α_eV_Å": 0}, "structure": {"cell": {"a": 14.156, "b": 6.716, "c": 9.652, "beta": 131.14}, "sites": [["Rb", "4i", 0.068, 0, 0.3002], ["Rb", "4i", 0.3201, 0, 0.2101], ["Ge", "4i", 0.3897, 0, 0.8289], ["O", "4g", 0, 0.3097, 0], ["Se", "4i", 0.2021, 0, 0.7636], ["S", "4i", 0.3829, 0, 0.5999]], "relaxed_in": "r²SCAN+rVV10", "starting_structure": "a calculated one from the Open Quantum Materials Database"}, "ground_state": {"method": "r²SCAN+rVV10", "program": "dft", "energy_above_hull_meV_per_atom": 25, "magnetic_order": "none"}, "notes_on_the_results": {"notes": ["Without the coupling, neither edge is a threefold level that lies clear of the other bands, so no split-off energy is given."]}, "run_times": {"this_property": ["r²SCAN single point, 2 runs (12 atoms): 13 s (36 k-points) and 31 s (135 k-points) on 4 vCPUs (Intel Xeon).", "r²SCAN single point with band energies (12 atoms, 36 k-points, bands at 67 k-points): 6 s on 16 vCPUs (AMD EPYC).", "r²SCAN single point with band energies (12 atoms, 36 k-points, bands at 21 k-points): 16 s on 4 vCPUs (Intel Xeon).", "r²SCAN+SOC single point with band energies (12 atoms, 36 k-points, with a search for the band edges over many further k-points): 9 s on 16 vCPUs (AMD EPYC).", "Together these used 8.0 vCPU-minutes."]}}